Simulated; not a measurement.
{"formula": "SrS2", "space_group": "Immm", "property": "relaxed structure and formation energy", "method": {"name": "r²SCAN+rVV10", "program": "dft"}, "notes": ["A learned potential took the relaxation's first steps, and DFT finished it. No distortion of lower symmetry was looked for, except any that an order of spins or orbitals brings, so the crystal may be unstable against one.", "The hull is built from a list of measured and predicted phases of these elements, in the same method. Most of those were relaxed by a learned potential and then loosely by DFT, which in a few left the potential's cell as it was."], "caution": "Some of these results are doubtful; see the notes after them.", "values": {"formation_energy_eV_per_atom": -1.583, "energy_above_hull_meV_per_atom": 76, "cohesive_energy_eV_per_atom": 4.28, "band_gap_eV": 0.83, "gap_is_direct": false, "least_direct_gap_eV": 1.81, "density_g_per_cm3": 3.19, "volume_Å3_per_atom": 26.29, "magnetic_order": "none", "dimensions_of_bonding": 3, "is_polar": false, "nearest_neighbours_Å": {"S–S": 2.11, "Sr–S": 3.05}, "neighbours": {"Sr": "8 S (4 at 3.05 and 4 at 3.07 Å)", "S": "1 S at 2.11 Å and 4 Sr (2 at 3.05 and 2 at 3.07 Å)"}, "lowest_mixture_of_other_formulas": [{"formula": "SrS", "space_group": "Fm-3m", "share_of_atoms": 0.667, "formation_energy_eV_per_atom": -2.489, "structure_is_from": "the Materials Project"}, {"formula": "S", "share_of_atoms": 0.333}], "energy_above_that_mixture_meV_per_atom": 76}, "measured": ["Measured on SrS2 (C2/c): band gap 2.47 eV (nanostructure, diffuse reflectance)."], "structure": {"cell": {"a": 5.196, "b": 5.313, "c": 5.714}, "sites": [["Sr", "2a", 0, 0, 0], ["S", "4f", 0.2967, 0.5, 0]], "relaxed_in": "r²SCAN+rVV10", "before_relaxation": {"source": "a calculated one from the Alexandria database", "space_group": "Immm", "cell": {"a": 5.243, "b": 5.374, "c": 5.765}, "sites": [["Sr", "2a", 0, 0, 0], ["S", "4f", 0.2977, 0.5, 0]]}}, "notes_on_the_results": {"notes": ["Through its 8 S, Sr shares edges with 12 Sr.", "The formation energy is relative to fcc Sr (ferromagnetic in r²SCAN+rVV10, unlike the real metal; the moments lower that metal by about 8 meV per Sr atom) and orthorhombic S₈.", "Another structure of this formula, a measured one (COD 2107167) in space group I4/mcm, lies 72 meV per atom below the crystal. That structure has a formation energy of −1.655 eV per atom and 23.7 Å³ per atom, and is listed with 6 atoms in its primitive cell. On its own mesh of k-points, that structure's gap is 1.7 eV in r²SCAN+rVV10.", "No moments survive from a start with parallel spins.", "The band gap is indirect, from the zone-boundary point k = (0, 0.5, 0.5) to the zone-boundary point k = (0.5, 0, 0.5). The least direct gap lies at a point near k = (0.52, 0, 0.01). Here k is in the reciprocal axes of the conventional cell.", "At its size, the gap in r²SCAN+rVV10 is typically 20 to 40% too narrow, by our tests, and can be under half the real one."], "on_the_method": {"known_error": "On compounds with a large volume per atom in our tests, it missed measured formation enthalpies by 0.06 eV per atom and volumes by 1.7% on average. Its competing phases and elements may have used any of our builds. Put on one zero, their energies agreed within 0.13 meV per atom in nine of ten, but about one magnetic run in fifty ended in another state."}}, "run_times": {"relaxation_and_ground_state": ["The learned potential PET-MAD, first guess at the structure, which DFT may not use (3 atoms): 16 s on 4 vCPUs (AMD EPYC).", "r²SCAN+rVV10 single point, 2 runs (3 atoms): 6 s (108 k-points, spin-polarised) and 7 s (500 k-points) on 4 vCPUs (Intel Xeon).", "r²SCAN+rVV10 relaxation (3 atoms, 108 k-points, 5 steps): 10 s on 4 vCPUs (Intel Xeon).", "r²SCAN+rVV10 single point with band energies, 4 runs (3 atoms, 288 k-points): from 6 s (bands at 15 k-points) to 12 s (bands at 239 k-points) on 4 vCPUs (Intel Xeon), summing to 33 s.", "Together these used 4.8 vCPU-minutes."]}}